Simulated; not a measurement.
{"formula": "Sr6SbP2I3", "space_group": "C2/m", "property": "orbital make-up of the electronic states", "method": {"name": "r²SCAN+rVV10, with Löwdin's projections of the states", "program": "our DFT code", "known_error": "In our tests on 61 crystals, our DFT code and VASP agreed within 0.05 eV on a centre and 1 point on a share nine times in ten, but another choice of orbitals often changes a share by 10 to 60% of itself, and typically moves a centre by 0.1 eV, or by 0.3 for an early metal's d and 0.7 for a metal's p."}, "notes": ["Our DFT code projects the states on free atoms' orbitals, made orthogonal by Löwdin's method, and our own script averages over energy, so counts and shares are approximate.", "A shell's centre is the mean energy of the middle 80% of its filled states, over all its element's atoms, and its marks are the means around their 10% and 90% points. Its count includes its share of the bonds, so a formally empty shell has one too.", "Energies are from the valence-band top, and states are counted down to −17 eV. A shell may have gaps between its marks, so its centre is a mean and needn't be a level. Weight in a distant band can pull a mark far out, and the centre too.", "The shares of the highest filled and the lowest empty state are means over any states that are degenerate with them. Those within 0.3 eV can differ, since a flatter band nearby can outweigh that state.", "The rest of the states lies in shells that aren't named, such as most elements' outer s, or in no orbital, as between the atoms. Most metals' empty p shells aren't projected on, so their neighbours' counts and shares take in part of that weight.", "The empty d shell of Sr is projected on for the shares, and not for the counts.", "The d shell of Sr is wide enough to take in part of the neighbours' states, so its weight in the filled states can be too high.", "These states are calculated without spin–orbit coupling, which would split I 5p and Sb 5p.", "The remaining notes are on the crystal's structure and ground state.", "The gap in r²SCAN+rVV10 is typically 20 to 30% too narrow, by our tests."], "structure": {"cell": {"a": 7.99, "b": 13.836, "c": 8.23, "beta": 108.9}, "sites": [["Sr", "4i", 0.2839, 0, 0.7997], ["Sr", "8j", 0.2424, 0.1754, 0.2008], ["Sb", "2a", 0, 0, 0], ["P", "4g", 0, 0.3333, 0], ["I", "2d", 0, 0.5, 0.5], ["I", "4h", 0, 0.1645, 0.5]], "relaxed_in": "r²SCAN+rVV10", "starting_structure": "a calculated one from the Alexandria database"}, "values": {"filled_shells": {"Sb 5s": {"electrons_per_atom": 1.7, "centre_eV": -7.4, "lower_mark_eV": -7.4, "upper_mark_eV": -7.1}, "Sb 5p": {"electrons_per_atom": 5.0, "centre_eV": -0.39, "lower_mark_eV": -1.2, "upper_mark_eV": -0.1}, "P 3p": {"electrons_per_atom": 5.0, "centre_eV": -0.72, "lower_mark_eV": -1.3, "upper_mark_eV": -0.2}, "I 5p": {"electrons_per_atom": 5.7, "centre_eV": -3.76, "lower_mark_eV": -4.3, "upper_mark_eV": -3.2}}, "shares_within_0.3_eV_of_the_valence_band_top_percent": {"Sb 5p": 45, "Sr 4d": 25, "P 3p": 25, "I 5p": 2, "the rest": 3}, "shares_within_0.3_eV_of_the_conduction_band_bottom_percent": {"Sr 4d": 93, "I 5p": 1, "P 3p": 1, "the rest": 5}, "shares_of_the_highest_filled_state_percent": {"Sb 5p": 34, "P 3p": 34, "Sr 4d": 26, "I 5p": 4, "the rest": 1}, "shares_of_the_lowest_empty_state_percent": {"Sr 4d": 95, "the rest": 5}}, "ground_state": {"method": "r²SCAN+rVV10", "program": "our DFT code", "energy_above_hull_meV_per_atom": 10, "magnetic_order": "none"}, "run_times": {"this_property": ["Our DFT code, r²SCAN+rVV10 single point with density of states, 2 runs (12 atoms, 4×4×4 k-mesh, 567-point k-mesh for the density of states): 36 to 74 s each on 16 vCPUs.", "Of these, the runs added for the analysis of the shells (methods run: r²SCAN+rVV10) used 9.6 vCPU-minutes.", "Of these, the runs added for the analysis of the band edges (methods run: r²SCAN+rVV10) used 20 vCPU-minutes.", "A calculation may also rest on runs that weren't added for it."]}}